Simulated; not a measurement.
{"formula": "Pt3Ag", "space_group": "Pm-3m", "property": "relaxed structure and formation energy", "method": {"name": "r²SCAN", "program": "our DFT code", "known_error": "On alloys and other crystals with few anions or none in our tests, it missed measured formation enthalpies by 0.05 eV per atom and volumes by 1.5% on average."}, "notes": ["A learned potential took the relaxation's first steps, and DFT finished it. No distortion of lower symmetry was looked for, except any that an order of spins or orbitals brings, so the crystal may be unstable against one.", "The values with spin–orbit coupling rest on a further run, with no atom moved. All the others leave it out. In our tests on six compounds, our DFT code and VASP differed by 0.01 eV per atom on average in the coupling's effect on the formation energy.", "The hull is built from a list of measured and predicted phases of these elements, in the same method. Most of those were relaxed by a learned potential and then loosely by DFT, which in a few left the potential's cell as it was.", "In our tests the cohesive energies of 22 transition metals missed by 0.4 eV per atom on average, and a compound carries its elements' errors in proportion.", "The states at the Fermi level are averaged over about 0.1 eV.", "The formation energy is relative to fcc Pt and fcc Ag.", "A real form can lie above another if it is made at high pressure or temperature. DFT can also misrank two forms, as r²SCAN puts rutile above anatase, and hcp Co above bcc."], "caution": "Some of these results are doubtful; see the notes after them.", "values": {"formation_energy_eV_per_atom": 0.003, "energy_above_hull_meV_per_atom": 44, "cohesive_energy_eV_per_atom": 4.97, "band_gap_eV": 0.0, "states_at_fermi_level_per_eV_per_atom": 0.81, "unenhanced_sommerfeld_coefficient_mJ_per_K2_per_mol_of_atoms": 1.9, "density_g_per_cm3": 18.42, "volume_Å3_per_atom": 15.62, "magnetic_order": "none", "formation_energy_with_spin_orbit_eV_per_atom": 0.022, "band_gap_with_spin_orbit_eV": 0.0, "states_at_fermi_level_with_spin_orbit_per_eV_per_atom": 0.83, "dimensions_of_bonding": 3, "is_polar": false, "nearest_neighbours_Å": {"Pt–Ag": 2.81, "Pt–Pt": 2.81}, "neighbours": {"Pt": "8 Pt at 2.81 Å and 4 Ag at 2.81 Å [cuboctahedron]", "Ag": "12 Pt at 2.81 Å [cuboctahedron]"}, "shortest_distances_of_other_pairs_Å": {"Ag–Ag": 3.97}, "lowest_mixture_of_other_formulas": [{"formula": "PtAg", "space_group": "R-3m", "share_of_atoms": 0.5, "formation_energy_eV_per_atom": -0.082, "structure_is_from": "the Materials Project"}, {"formula": "Pt", "share_of_atoms": 0.5}], "energy_above_that_mixture_meV_per_atom": 44}, "measured": ["Measured: volume 14.83 Å³/atom (diffraction)."], "structure": {"cell": {"a": 3.968}, "sites": [["Pt", "3c", 0, 0.5, 0.5], ["Ag", "1a", 0, 0, 0]], "relaxed_in": "r²SCAN", "before_relaxation": {"source": "a calculated one from the Materials Project", "space_group": "Pm-3m", "cell": {"a": 4.007}, "sites": [["Pt", "3c", 0, 0.5, 0.5], ["Ag", "1a", 0, 0, 0]]}}, "notes_on_the_results": {"notes": ["Another structure of this formula, one from Alexandria in space group R-3m, lies 16 meV per atom below the crystal. That structure has a formation energy of −0.013 eV per atom and 15.7 Å³ per atom, and is listed with 4 atoms in its primitive cell. On its own mesh of k-points, that structure's gap is zero in r²SCAN.", "The relaxed crystal is itself among the listed phases, one from the Materials Project, and the Materials Project or the COD lists a sample in its space group.", "No lower state came from starting with parallel or opposed spins."]}, "run_times": {"relaxation_and_ground_state": ["Our DFT code, r²SCAN single point, 11 runs: from 2 s (4 atoms, 500 k-points, light settings) to 78 s (8 atoms, 432 k-points, spin-polarised, light settings) on 4 vCPUs (Intel Xeon), summing to 4.4 min.", "Our DFT code, r²SCAN relaxation, 2 runs (4 atoms, 4 steps): 10 s (686 k-points) and 24 s (3,456 k-points) on 4 vCPUs (Intel Xeon).", "Our DFT code, r²SCAN single point with band energies (4 atoms, 686 k-points, bands at 140 k-points): 6 s on 4 vCPUs (Intel Xeon).", "Our DFT code, r²SCAN single point with density of states (4 atoms, 2,000 k-points): 19 s on 4 vCPUs (Intel Xeon).", "Our DFT code, r²SCAN+SOC single point with density of states (4 atoms, 2,000 k-points): 15 s on 16 vCPUs (Intel Xeon).", "Together these used 26 vCPU-minutes."]}}